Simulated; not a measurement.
{"formula": "SbAsO3", "space_group": "P2_1/c", "property": "Mössbauer parameters", "of": {"nucleus": "121Sb"}, "method": {"name": "r²SCAN+rVV10", "program": "dft", "known_error": "In our tests its isomer shifts missed 16 measured ones by 0.5 mm/s on average, and its quadrupole couplings missed 83 measured ones of various elements, three of them Sb's, by 10% in the median."}, "notes": ["The parameters are for atoms at rest. Velocities are for the γ ray of 37.13 keV. The coupling is eQVzz, for the ground level's tabulated quadrupole moment Q of −543 mb (Stone, IAEA, INDC(NDS)-0833, 2021).", "The isomer shift is against InSb, from the density at the nucleus by a straight line that is fitted to the measured shifts of 16 sites. In our tests that line put InSb itself at +0.47 mm/s, and not at zero. How well it ranks similar crystals hasn't been tested.", "Spin–orbit coupling is left out, which can move the gradients at and beside Sb. In our tests it moved some heavy elements' by next to nothing, and Bi's in Bi₂Se₃ by over half.", "The remaining notes are on the crystal's structure and ground state.", "The gap in r²SCAN+rVV10 is typically 20 to 30% too narrow, by our tests."], "structure": {"cell": {"a": 4.553, "b": 13, "c": 6.735, "beta": 127.26}, "sites": [["Sb", "4e", 0.1846, 0.1444, 0.1772], ["As", "4e", 0.2801, 0.094, 0.7442], ["O", "4e", 0.0162, 0.5935, 0.6658], ["O", "4e", 0.1369, 0.2102, 0.5687], ["O", "4e", 0.3452, 0.6396, 0.4526]], "relaxed_in": "r²SCAN+rVV10", "starting_structure": "a measured one from the Crystallography Open Database"}, "values": {"sites": {"Sb": {"isomer_shift_mm_per_s": -4.26, "quadrupole_coupling_mm_per_s": 16.87, "Vzz_1e21_V_per_m2": -38.5, "asymmetry": 0.23, "Vzz_axis": "at 53° to its shortest bond (to O)"}}}, "ground_state": {"method": "r²SCAN+rVV10", "program": "dft", "energy_above_hull_meV_per_atom": 0, "magnetic_order": "none"}, "notes_on_the_results": {"notes": ["By Löwdin's projections, Sb's valence shell holds 1.73 s and 1.85 p electrons, of which the p orbital along the axis of Vzz holds 0.84 electrons, and the two across it 0.51 each on average. These counts move charge from anions to cations, so they compare only between sites with like neighbours, and to about 0.03 electron. In our tests such counts followed large changes of a gradient, but not always those of about 10%. In a few test crystals an s electron was worth about −19 mm/s of shift, and a p electron +1."]}, "run_times": {"this_property": ["r²SCAN+rVV10 single point with electric field gradients (20 atoms, 112 k-points): 12 s on 16 vCPUs (AMD EPYC).", "r²SCAN+rVV10 single point (20 atoms, 112 k-points): 17 s on 16 vCPUs (AMD EPYC).", "Together these used 7.7 vCPU-minutes."]}}